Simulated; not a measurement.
{"formula": "C2H6NO4RbS2", "space_group": "P2_1/c", "property": "spin–orbit splittings at the band edges", "method": {"name": "r²SCAN with spin–orbit coupling", "program": "dft", "known_error": "In our tests on 11 semiconductors with no atom heavier than tellurium, r²SCAN's split-off energies were typically 5% under the measured ones (in Carrier and Wei, arXiv:cond-mat/0403409), while its gaps are usually too narrow, and its spin splittings have had only one test against measurement (Sakano et al., arXiv:1205.3005)."}, "notes": ["The bands, and so the gap, were made self-consistent with spin–orbit coupling, with no atom moved.", "The crystal has an inversion, which with time reversal keeps every level twofold, so no band's spins are split.", "Coordinates of k are in the reciprocal axes of the conventional cell.", "The remaining notes are on the crystal's structure and ground state.", "The gap in r²SCAN+rVV10 is typically 20 to 30% too narrow, by our tests."], "values": {"r²SCAN_gap_without_the_coupling_eV": 6.09, "r²SCAN_gap_with_the_coupling_eV": 6.09, "valence_top_at": "zone-boundary point k = (0.5, 0.5, −0.5)", "conduction_bottom_at": "Γ", "valence_spin_splitting_meV": 0, "valence_spin_splitting_coefficient_α_eV_Å": 0, "conduction_spin_splitting_meV": 0, "conduction_spin_splitting_coefficient_α_eV_Å": 0}, "structure": {"cell": {"a": 7.691, "b": 8.441, "c": 12.204, "beta": 107.55}, "sites": [["Rb", "4e", 0.0694, 0.0283, 0.2935], ["C", "4e", 0.3036, 0.5812, 0.5218], ["C", "4e", 0.4104, 0.1534, 0.6081], ["O", "4e", 0.0083, 0.7262, 0.4055], ["O", "4e", 0.0641, 0.6921, 0.6132], ["O", "4e", 0.3205, 0.5441, 0.247], ["O", "4e", 0.4414, 0.1251, 0.3362], ["N", "4e", 0.2341, 0.6028, 0.0319], ["H", "4e", 0.2324, 0.0321, 0.0125], ["H", "4e", 0.2835, 0.2153, 0.6017], ["H", "4e", 0.3546, 0.6011, 0.4488], ["H", "4e", 0.4137, 0.5867, 0.6026], ["H", "4e", 0.4412, 0.1538, 0.5266], ["H", "4e", 0.5214, 0.2048, 0.6767], ["S", "4e", 0.1398, 0.7286, 0.5199], ["S", "4e", 0.3849, 0.5439, 0.1463]], "relaxed_in": "r²SCAN+rVV10", "starting_structure": "a measured one from the Crystallography Open Database"}, "ground_state": {"method": "r²SCAN+rVV10", "program": "dft", "energy_above_hull_meV_per_atom": 210, "magnetic_order": "none"}, "notes_on_the_results": {"notes": ["Without the coupling, neither edge is a threefold level that lies clear of the other bands, so no split-off energy is given."]}, "run_times": {"this_property": ["r²SCAN single point, 2 runs (64 atoms): 8 s (12 k-points) and 21 s (60 k-points) on 16 vCPUs (AMD EPYC).", "r²SCAN single point with band energies, 2 runs (64 atoms, 12 k-points): 20 s (bands at 20 k-points) and 29 s (bands at 47 k-points) on 16 vCPUs (AMD EPYC).", "r²SCAN+SOC single point with band energies (64 atoms, 12 k-points, with a search for the band edges over many further k-points): 46 s on 16 vCPUs (AMD EPYC).", "Together these used 33 vCPU-minutes."]}}